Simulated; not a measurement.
{"formula": "Ca2As", "space_group": "I4/mmm", "property": "surface energy and work function", "of": {"face": "(1 0 1)", "termination": "half a plane of Ca, with Ca at 0.78 Å and As at 1.59 Å beneath it as cut"}, "method": {"name": "r²SCAN+rVV10 on a slab", "program": "dft", "known_error": "In our r²SCAN tests, work functions were 0.2 eV too low on average and up to 0.7 (37 faces of 16 crystals), and five elements' mean surface energies within 21% of measurement; compounds' are untested."}, "notes": ["The surface stress is rough: in our test on one face of a metal, it went from 0.8 to 1.9 N/m with the mesh and the thickness.", "The cut leaves half of one plane on each side, and a face that ends in a whole plane can have very different values.", "The cut breaks 16.2 Ca–As (3.10 to 3.28 Å) bonds per nm², for the two new faces together.", "The slab is bare and stoichiometric. A learned potential (PET-OMat) chose its cut and starting positions, from which r²SCAN+rVV10 relaxed it. A reconstruction may have been missed, and no other thickness was tried."], "values": {"surface_energy_J_per_m2": 0.73, "work_function_eV": 2.54, "tensile_surface_stress_averaged_over_directions_N_per_m": 0.8, "outer_atoms_move_out_from_slab_middle_A": {"Ca": 0.44}}, "structure": {"cell": {"a": 4.529, "c": 15.754}, "sites": [["Ca", "4c", 0, 0.5, 0], ["Ca", "4e", 0, 0, 0.179], ["As", "4e", 0, 0, 0.3656]], "relaxed_in": "r²SCAN+rVV10", "starting_structure": "a calculated one from the Materials Project", "slab": {"atoms": 48, "thickness_A": 17.4, "surface_cell": {"a": 4.53, "b": 16.39, "gamma": 90.0}}}, "ground_state": {"method": "r²SCAN+rVV10", "program": "dft", "energy_above_hull_meV_per_atom": 47, "magnetic_order": "none"}, "notes_on_the_results": {"notes": ["Another cut of this face gives 0.74 J/m², as the mean of its two sides."]}, "run_times": {"this_property": ["The learned potential PET-OMat, first guess at the structure, which DFT may not use (6 atoms): 8 s on 4 vCPUs (Intel Xeon).", "The learned potential PET-OMat, screening and relaxations of candidate slabs, 3 runs (at most 112 atoms): from 20 s (1 face) to 3.2 min (12 faces) on 16 vCPUs, summing to 4.2 min.", "r²SCAN+rVV10 relaxation in a fixed cell, 4 runs (cell with vacuum): from 13 s (12 atoms, 64 k-points, 4 steps) to 1.8 min (24 atoms, 64 k-points, 7 steps) on 16 vCPUs (AMD EPYC), summing to 4.4 min.", "r²SCAN+rVV10 single point, 6 runs: from 8 s (12 atoms, 144 k-points, cell with vacuum) to 87 s (48 atoms, 48 k-points, cell with vacuum) on 16 vCPUs (AMD EPYC), summing to 4.4 min.", "r²SCAN+rVV10 single point, 2 runs (6 atoms): 39 s (1,296 k-points) and 69 s (1,260 k-points) on 4 vCPUs (AMD EPYC).", "r²SCAN+rVV10 single point with band energies (30 atoms, 81 k-points, bands at 13 k-points, cell with vacuum): 1.8 min on 16 vCPUs (AMD EPYC).", "Together these used 4.1 vCPU-hours.", "These runs were for 4 cuts of its faces together."]}}